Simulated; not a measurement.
{"series": "Films of N-terminated TiN(111) between two crystals of Rh(111)", "what_changes": "the film's thickness", "about": "These values are gathered from the members' own records, and the series may have further members that aren't given here. A pair of members is compared in the methods that have both. The methods disagree on it if two put it in opposite orders, each by more than any stated margin, and it's otherwise too close to tell if one is within that margin. Signs are counted likewise. A percentage is null where the mean size is within the margin. Agreement between methods doesn't show that they're right.", "quantities": [{"quantity": "the specific resistance at 300 K, in fΩ m²", "methods_and_checks": ["Landauer transmission at zero bias between perfect leads, by plane-wave DFT, with every method on one structure. The value is 1/G − (1/G₁ + 1/G₂)/2, where G₁ and G₂ are the ballistic conductances of the two leads alone. This method missed its lab check. On sharp joins of 27 pairs of elemental metals, the main method differed from the resistances measured in cold, mostly sputtered multilayers by a factor of 1.8 on average, with 16 too high, and several off by over threefold. A magnet counted by a quarter of the sum of its two spins' resistances. Without the 4 pairs that mix most in those samples the mean factor was 1.6. Where two pairs' measurements differ by over 75%, it ordered them rightly 83% of the time. Through a layer of h-BN it was many orders of magnitude under the one measurement, whose transferred sheet may not have been in clean contact. We found no usable measurement for a conducting liner, a residue or a compound's join."], "members": [{"member": "3 atomic planes of N-terminated TiN(111)", "note": "9:7:9 cells of Rh:TiN:Rh, with their closest rows of metal atoms 19° apart and strains of up to 1.2%. Other forms, in r²SCAN: 2.83 (0.01 J/m² higher).", "r²SCAN": 2.71, "PBEsol": 2.21, "LAK": 3.13}, {"member": "7 atomic planes of N-terminated TiN(111)", "note": "9:7:9 cells of Rh:TiN:Rh, with their closest rows of metal atoms 19° apart and strains of up to 1.2%. Other forms, in r²SCAN: 2.01 (0.01 J/m² higher).", "r²SCAN": 2.2, "PBEsol": 2.02, "LAK": 2.3}, {"member": "11 atomic planes of N-terminated TiN(111)", "note": "9:7:9 cells of Rh:TiN:Rh, with their closest rows of metal atoms 19° apart and strains of up to 1.2%. Other forms, in r²SCAN: 2.2 (0.01 J/m² higher).", "r²SCAN": 2.34, "PBEsol": 2.1, "LAK": 2.48}, {"member": "15 atomic planes of N-terminated TiN(111)", "note": "9:7:9 cells of Rh:TiN:Rh, with their closest rows of metal atoms 19° apart and strains of up to 1.2%. Other forms, in r²SCAN: 2.32 (0.01 J/m² higher).", "r²SCAN": 2.49, "PBEsol": 2.22, "LAK": 2.67}], "agreement": {"margin": 0.02, "all methods": {"on_each_member's_sign": {"agree": 4, "disagree": 0}, "on_each_pair's_order": {"agree": 5, "disagree": 0, "too_close_to_tell": 1}}, "PBEsol against r²SCAN": {"on_each_member's_sign": {"agree": 4, "disagree": 0}, "on_each_pair's_order": {"agree": 5, "disagree": 0, "too_close_to_tell": 1}, "mean_difference": -0.297, "mean_absolute_difference_as_percent_of_the_mean_size": 12.2, "mean_absolute_difference_in_changes_between_members_as_percent_of_their_mean_size": 58.9}, "LAK against r²SCAN": {"on_each_member's_sign": {"agree": 4, "disagree": 0}, "on_each_pair's_order": {"agree": 6, "disagree": 0}, "mean_difference": 0.21, "mean_absolute_difference_as_percent_of_the_mean_size": 8.6, "mean_absolute_difference_in_changes_between_members_as_percent_of_their_mean_size": 59.5}}}, {"quantity": "the work of adhesion (the least, where several interfaces were parted), in J/m²", "methods_and_checks": ["Plane-wave DFT, at 0 K, with the other methods as single points. Works of adhesion missed our lab check, on 12 similar pairs, nearly all with Cu. Clean cells at 0 K differed from the measurements, most of which were made hot, by 99% of their size on average (10 too high)."], "members": [{"member": "3 atomic planes of N-terminated TiN(111)", "note": "9:7:9 cells of Rh:TiN:Rh, with their closest rows of metal atoms 19° apart and strains of up to 1.2%.", "r²SCAN": 2.73, "PBEsol": 3.05, "RPBE": 1.75}, {"member": "7 atomic planes of N-terminated TiN(111)", "note": "9:7:9 cells of Rh:TiN:Rh, with their closest rows of metal atoms 19° apart and strains of up to 1.2%.", "r²SCAN": 2.0, "PBEsol": 2.46, "RPBE": 1.24}, {"member": "11 atomic planes of N-terminated TiN(111)", "note": "9:7:9 cells of Rh:TiN:Rh, with their closest rows of metal atoms 19° apart and strains of up to 1.2%.", "r²SCAN": 2.03, "PBEsol": 2.48, "RPBE": 1.26}, {"member": "15 atomic planes of N-terminated TiN(111)", "note": "9:7:9 cells of Rh:TiN:Rh, with their closest rows of metal atoms 19° apart and strains of up to 1.2%.", "r²SCAN": 2.03, "PBEsol": 2.48, "RPBE": 1.25}], "agreement": {"margin": 0.05, "all methods": {"on_each_member's_sign": {"agree": 4, "disagree": 0}, "on_each_pair's_order": {"agree": 3, "disagree": 0, "too_close_to_tell": 3}}, "PBEsol against r²SCAN": {"on_each_member's_sign": {"agree": 4, "disagree": 0}, "on_each_pair's_order": {"agree": 3, "disagree": 0, "too_close_to_tell": 3}, "mean_difference": 0.42, "mean_absolute_difference_as_percent_of_the_mean_size": 19.1, "mean_absolute_difference_in_changes_between_members_as_percent_of_their_mean_size": 19.2}, "RPBE against r²SCAN": {"on_each_member's_sign": {"agree": 4, "disagree": 0}, "on_each_pair's_order": {"agree": 3, "disagree": 0, "too_close_to_tell": 3}, "mean_difference": -0.822, "mean_absolute_difference_as_percent_of_the_mean_size": 37.4, "mean_absolute_difference_in_changes_between_members_as_percent_of_their_mean_size": 30.6}}}]}